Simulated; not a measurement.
{"formula": "Sc3WFe8", "space_group": "R3m", "property": "magnetocrystalline anisotropy and orbital moments", "method": {"name": "r²SCAN with spin–orbit coupling, in the projected form, by second variation, summed by tetrahedra, without the spins' canting", "program": "dft", "known_error": "On 20 ferromagnetic metals in our tests, given their measured structures and orders, it had the measured easy direction for 16 and the anisotropy constant within a factor of two for 10, but another order can reverse its sign. r²SCAN has no unique form for spins that can tilt. On 60 random magnets with small cells, in the DFT code but with smearing, older PAW data and coarser k-meshes, the spin–orbit part in its multicollinear form, which we trust less, differed from the projected form's by a median of 21%, and had the other sign for 6."}, "notes": ["The anisotropy field is 2K/M, the magnetic hardness is √(K/μ₀M²), and the bound on the energy product is for a coercivity as large as that field.", "With so heavy an element, second variation can be a third off a self-consistent result.", "The anisotropy is for 0 K, and includes the dipolar energy. We haven't tested the orbital moments against measurements.", "An element's sites are numbered as they come in the structure.", "The remaining notes are on the crystal's structure and ground state.", "r²SCAN puts the magnetic metals Cr, Fe and Co too low in energy beside many of their compounds, so one that has been made can seem unstable, most of all where that element is among its competing phases.", "The magnetic orders were compared without spin–orbit coupling, which is strong on W, and can change which is lowest.", "r²SCAN can give a metal moments that are too large, or that the real one lacks, and can choose the wrong order."], "structure": {"cell": {"a": 4.922, "c": 24.1}, "sites": [["Sc", "3a", 0, 0, 0], ["Sc", "3a", 0, 0, 0.1255], ["Sc", "3a", 0, 0, 0.5012], ["W", "3a", 0, 0, 0.6252], ["Fe", "3a", 0, 0, 0.3126], ["Fe", "3a", 0, 0, 0.8129], ["Fe", "9b", 0.1657, 0.8343, 0.898], ["Fe", "9b", 0.1674, 0.8326, 0.3942]], "relaxed_in": "r²SCAN", "starting_structure": "a calculated one from the Alexandria database"}, "values": {"anisotropy_constant_MJ_per_m3": 2.14, "anisotropy_energy_meV_per_magnetic_atom": 0.28, "easy_axis": "c", "direction_is_clear_of_the_k_point_error": true, "anisotropy_field_T": 5.3, "magnetic_hardness_parameter": 1.6, "bound_on_the_energy_product_kJ_per_m3": 209, "spin_magnetisation_T": 1.02, "orbital_moments_μB": {"spins along c": {"Sc1": -0.03, "Sc2": -0.006, "Sc3": 0.006, "W": 0.09, "Fe1": 0.067, "Fe2": 0.04, "Fe3": 0.052, "Fe4": 0.042}, "spins along a": {"Sc1": -0.01, "Sc2": 0.001, "Sc3": -0.013, "W": 0.09, "Fe1": 0.046, "Fe2": 0.046, "Fe3": 0.053, "Fe4": 0.048}}}, "ground_state": {"method": "r²SCAN", "program": "dft", "energy_above_hull_meV_per_atom": 61, "magnetic_order": "ferrimagnetic"}, "notes_on_the_results": {"notes": ["Spin–orbit coupling is added to the collinear state by second variation. In r²SCAN the spin moments within atomic spheres are Sc1 −0.48, Sc2 −0.67, Sc3 −0.59, W −0.89, Fe1 2.45, Fe2 2.52, Fe3 2.49, Fe4 2.49 μB. The magnetic atoms are taken to be those of Fe1, Fe2, Fe3 and Fe4.", "The easy axis is c. Spins at right angles to it, along a, cost 0.282 meV per magnetic atom more, so K = 2.14 MJ/m³, to within about 0.09 from the k-points and how they are summed.", "In meV per magnetic atom, the energy along a less that along c is made of +0.258 from spin–orbit coupling in second variation with smearing, +0.024 from removing the smearing and +0.000 from the dipolar fields between the atoms (without a sample's shape). Half the change in each element's spin–orbit energy is Sc −0.009, W +0.181, Fe +0.048. That splits what two elements cause together equally between them, and would add up to the first part if second order were exact.", "Orbital moments are means over a site's atoms, projected on orthogonalised (Löwdin) atomic orbitals, in second variation, and positive where parallel to the atom's spin.", "The dipolar part is summed over the spin density of the run without spin–orbit coupling. It leaves out each atom's field on itself, taking an atom to be all the points that lie nearest to it.", "In its projected form, r²SCAN sees the spin density only along the direction that is being tested, so a tilt of the spins away from that direction has no exchange field. Symmetry lets the spins cant when they lie along some of these directions. The projected form leaves out the energy of that canting, which can exceed the whole anisotropy, and reverse its sign.", "The finest k-mesh has 6,912 points. The directions' energies are summed on it by tetrahedra, which have no smearing but converge more slowly with the k-mesh. The density, the spin and orbital moments and the elements' shares have a Gaussian smearing of 0.1 eV. The PAW data and the cutoff, of 561 eV, are the defaults of the DFT code."]}, "run_times": {"this_property": ["r²SCAN single point (12 atoms, 256 k-points, spin-polarised): 38 s on 4 vCPUs (Intel Xeon).", "NumPy and SciPy, dipolar sum over the spin density: 8 s on 4 vCPUs (Intel Xeon).", "r²SCAN single point with force-theorem magnetic anisotropy, continued from the converged state, 2 runs (12 atoms, 256 k-points, spin-polarised): 8.3 min (2,048-point k-mesh for the non-self-consistent bands) and 25 min (6,912-point k-mesh for the non-self-consistent bands) on 4 vCPUs (Intel Xeon).", "Together these used 2.3 vCPU-hours."]}}